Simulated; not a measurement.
{"material": "amorphous SiO₂/largely crystalline HfO₂ with an oxide layer of Rb", "family": "dipole layers between amorphous silica and largely crystalline hafnia", "design": {"dopant": "Rb", "codopant": null, "share": 50}, "added_cations_1e14_per_cm2": {"Rb": 7.26}, "method": "Learned potentials made this structure. NEP89 quenched the two films, and PET-MAD relaxed them, and then, with every mass set to 25 u, melted the middle of the stack at 5000 K, held it at 3200 K for 4.5 ps, cooled it to 1400 K in 9 ps and then to 100 K, and relaxed it. r²SCAN at 500 eV (PAW, Γ point, dipole correction) then relaxed it for up to 12 steps, towards 0.12 eV/Å. Atoms tagged 0 stayed where the potentials put them, and those tagged 2 moved as one body. The undoped stacks' and crystalline oxides' values were calculated beforehand in the DFT code, with the same PAW files. A threshold shift is the vacuum step of a blank, which is the same stack with a layer of HfO₂, less this stack's.", "check_against_measurements": "This method missed its check: for six elements, differences between mean shifts were 0.32 V off, where 0.25 was allowed and predicting no change gives 0.44. That supports a large change's direction, and not its size. The other quantities are unchecked. No measured shift was compared for Rb.", "limits": "There is no silicon channel, gate metal or fixed charge, and the layer was put at the interface by hand. The potentials have no explicit long-range electrostatics. PET-MAD's energies favour large dipoles more than r²SCAN's do, so it probably exaggerates differences between layers. The slab's free faces can set its gap. The melt's height is fixed by an assumed volume for each oxide, which the added thickness mostly repeats.", "note": "This is one small glass. Its step scatters from glass to glass by 0.6 to 1.2 V, depending on the layer, so only the mean of many is a prediction. A state's shares are as the DFT code divides it among the atoms, and another division would give other shares.", "zero_of_the_shifts": "The blank only adds HfO₂ to HfO₂, which should shift nothing, yet its vacuum step lies 0.26 ± 0.05 V from that of the stack with no layer, for an unknown cause. So the zero of these shifts is unsure by about that much, and those from the blank were mostly more negative than the measured ones.", "threshold_shift_of_all_cells_V": {"mean": -2.166, "standard_error": 0.126, "cells": 112, "mean_from_the_stack_with_no_layer": -1.906}, "r2SCAN": {"vacuum_step_hafnia_less_silica_eV": -0.991, "slab_gap_eV": 3.781, "highest_filled_state_shares": {"O": 0.91, "Si": 0.0, "Hf": 0.06, "Rb": 0.03}, "lowest_empty_state_shares": {"O": 0.5, "Si": 0.03, "Hf": 0.23, "Rb": 0.23}, "threshold_shift_V": -1.012, "largest_force_left_eV_per_angstrom": 0.051, "dopants": {"Rb": {"effective_coordination_number": 5.24, "oxygen_bond_angstrom": 2.896, "share_of_its_oxygens_on_Si": 0.67, "share_of_its_oxygens_on_Hf": 0.37}}, "Si_O_Si_bridges": 45, "oxygens_on_one_Si": 7, "O_O_bonds": 0}, "structure_from_the_learned_potentials": {"cell_angstrom": [10.5, 10.5, 30.0], "elements": "O O Si O Si Si Si O O O O Si O O O O O O O Si O Si O Si O Si Si O O Si O Si O O O O O Si O O Si O Si Si O O Si O O O O Si Si O O O Si O Si O O O O O O O O Si O Si Si O Hf O O Hf O Hf O O Hf O Hf O O O O O Hf Hf O O Hf O O O O Hf O O Hf O O O O O O O Hf Hf O O O O Hf O Hf O Hf Hf O O Hf Hf Hf O O Hf O O Hf O Hf O O O O Hf O Hf O O O O Rb O O Rb Rb Rb Rb Rb Rb O O Rb", "tags": "011100011011011010010101011011011011110001000101111110110001100010011101221111111222212112211211212112111122122121222221122211212222211122112121111111111111", "positions_angstrom": [[1.367, 3.552, 9.175], [1.26, 4.928, 11.316], [6.703, 5.139, 9.69], [3.296, 3.213, 11.028], [2.68, 0.043, 7.38], [1.785, 3.06, 7.679], [7.221, 2.867, 6.064], [4.773, 10.145, 12.932], [8.764, 8.51, 10.91], [1.906, 1.447, 7.612], [6.854, 10.388, 11.581], [4.14, 8.709, 12.437], [5.672, 4.278, 8.767], [0.567, 8.811, 14.708], [5.099, 7.455, 12.786], [3.459, 10.0, 8.726], [3.622, 2.792, 13.778], [0.466, 3.497, 6.754], [2.461, 7.602, 8.706], [10.275, 2.753, 12.641], [6.526, 1.433, 5.663], [1.232, 8.216, 13.433], [8.234, 2.994, 7.416], [7.974, 9.938, 10.554], [9.153, 5.465, 6.686], [5.655, 6.055, 12.109], [8.037, 2.234, 14.324], [6.089, 9.77, 6.897], [9.253, 3.444, 11.659], [5.954, 0.755, 12.608], [8.081, 5.749, 9.004], [10.21, 9.341, 10.851], [1.007, 2.265, 11.676], [5.876, 3.805, 6.277], [9.564, 1.738, 13.708], [0.646, 8.956, 12.08], [5.8, 6.275, 10.494], [1.733, 3.468, 10.755], [10.291, 7.312, 7.999], [7.688, 7.738, 7.474], [4.943, 3.433, 7.588], [8.009, 2.516, 15.857], [8.811, 6.591, 7.807], [9.366, 3.856, 6.534], [3.839, 0.305, 6.232], [3.763, 8.593, 10.874], [5.399, 0.698, 6.629], [4.694, 4.808, 12.493], [9.37, 5.75, 12.447], [7.067, 5.877, 12.841], [2.84, 8.576, 13.392], [0.41, 5.339, 12.634], [8.11, 4.586, 12.257], [5.242, 8.067, 8.687], [7.18, 4.248, 10.927], [0.448, 3.978, 13.591], [3.756, 8.474, 9.258], [8.5, 3.417, 5.144], [6.584, 8.789, 8.064], [5.404, 2.116, 11.981], [1.178, 6.582, 13.331], [1.533, 9.385, 7.084], [3.312, 3.668, 7.377], [7.314, 9.8, 9.113], [6.92, 1.059, 13.884], [0.505, 9.265, 9.476], [5.182, 1.82, 7.819], [6.739, 9.544, 17.417], [7.678, 3.63, 13.56], [4.237, 3.222, 12.389], [1.046, 8.33, 8.262], [9.379, 0.281, 10.784], [8.419, 9.591, 23.321], [4.921, 0.527, 24.848], [6.837, 6.532, 19.123], [1.452, 0.069, 19.696], [1.422, 9.288, 21.24], [4.906, 5.336, 19.087], [6.668, 9.307, 19.151], [5.149, 1.553, 20.443], [10.221, 2.708, 20.693], [10.166, 5.459, 23.04], [1.414, 4.34, 23.325], [3.169, 0.203, 23.037], [3.167, 5.451, 23.03], [5.333, 10.42, 17.439], [10.169, 0.208, 23.029], [6.767, 3.995, 19.164], [1.43, 5.349, 19.122], [6.669, 6.927, 24.422], [1.417, 0.525, 24.85], [4.956, 6.786, 20.827], [4.668, 10.434, 19.378], [1.414, 2.968, 24.8], [4.939, 5.31, 17.205], [1.412, 6.766, 20.85], [4.914, 2.969, 24.803], [8.421, 5.344, 19.678], [3.166, 2.925, 22.843], [3.183, 6.555, 19.049], [6.637, 2.849, 20.767], [8.416, 5.779, 24.856], [3.04, 9.209, 19.182], [3.164, 4.008, 19.134], [10.353, 1.245, 19.122], [1.443, 1.518, 21.074], [10.167, 8.182, 22.843], [6.668, 8.18, 22.839], [6.664, 7.863, 20.706], [10.168, 6.929, 24.428], [4.918, 5.778, 24.845], [4.898, 9.327, 21.114], [10.169, 2.932, 22.842], [8.396, 6.761, 21.143], [3.169, 6.924, 24.418], [3.168, 8.177, 22.834], [10.169, 1.676, 24.423], [6.67, 0.208, 23.032], [6.669, 1.674, 24.427], [3.158, 2.763, 20.664], [8.442, 4.041, 21.253], [8.419, 0.526, 24.849], [1.418, 9.591, 23.321], [3.168, 1.674, 24.428], [10.193, 7.841, 20.751], [10.338, 9.224, 19.203], [8.417, 8.221, 24.795], [3.169, 7.786, 20.696], [4.917, 8.219, 24.792], [8.42, 2.967, 24.797], [4.917, 4.336, 23.324], [6.669, 5.455, 23.033], [8.418, 4.343, 23.327], [1.414, 4.007, 21.108], [8.247, 1.594, 20.495], [8.463, 9.32, 21.102], [1.42, 8.219, 24.794], [4.919, 9.59, 23.321], [4.888, 4.013, 21.171], [8.718, 10.482, 19.39], [1.42, 5.778, 24.851], [10.059, 4.009, 19.207], [6.663, 2.929, 22.846], [9.995, 6.527, 19.184], [5.263, 2.512, 16.418], [8.101, 10.438, 17.49], [6.783, 8.329, 16.429], [10.497, 2.861, 16.723], [9.97, 7.758, 16.82], [7.998, 8.484, 13.803], [2.866, 4.996, 15.175], [3.83, 7.891, 16.62], [7.225, 5.47, 15.841], [1.19, 5.41, 17.262], [3.055, 1.232, 19.123], [1.979, 0.761, 14.049]]}, "structure_after_r2SCAN": {"cell_angstrom": [10.5, 10.5, 30.0], "elements": "O O Si O Si Si Si O O O O Si O O O O O O O Si O Si O Si O Si Si O O Si O Si O O O O O Si O O Si O Si Si O O Si O O O O Si Si O O O Si O Si O O O O O O O O Si O Si Si O Hf O O Hf O Hf O O Hf O Hf O O O O O Hf Hf O O Hf O O O O Hf O O Hf O O O O O O O Hf Hf O O O O Hf O Hf O Hf Hf O O Hf Hf Hf O O Hf O O Hf O Hf O O O O Hf O Hf O O O O Rb O O Rb Rb Rb Rb Rb Rb O O Rb", "tags": "011100011011011010010101011011011011110001000101111110110001100010011101221111111222212112211211212112111122122121222221122211212222211122112121111111111111", "positions_angstrom": [[1.367, 3.552, 9.175], [1.326, 4.812, 11.388], [6.724, 5.109, 9.689], [3.33, 3.078, 10.935], [2.68, 0.043, 7.38], [1.785, 3.06, 7.679], [7.221, 2.867, 6.064], [4.729, 10.0, 12.965], [8.754, 8.323, 10.77], [1.906, 1.447, 7.612], [6.806, 10.075, 11.623], [4.112, 8.563, 12.449], [5.672, 4.278, 8.767], [0.534, 8.646, 14.746], [5.042, 7.287, 12.798], [3.459, 10.0, 8.726], [3.681, 2.539, 13.641], [0.466, 3.497, 6.754], [2.461, 7.602, 8.706], [10.279, 2.595, 12.57], [6.526, 1.433, 5.663], [1.197, 8.028, 13.474], [8.234, 2.994, 7.416], [7.955, 9.771, 10.571], [9.153, 5.465, 6.686], [5.66, 5.917, 12.117], [8.056, 2.045, 14.237], [6.089, 9.77, 6.897], [9.279, 3.34, 11.606], [5.93, 0.564, 12.571], [8.081, 5.749, 9.004], [10.189, 9.169, 10.849], [1.024, 2.145, 11.604], [5.876, 3.805, 6.277], [9.548, 1.541, 13.582], [0.566, 8.665, 12.081], [5.826, 6.22, 10.517], [1.762, 3.376, 10.741], [10.291, 7.312, 7.999], [7.688, 7.738, 7.474], [4.943, 3.433, 7.588], [8.084, 2.256, 15.783], [8.811, 6.591, 7.807], [9.366, 3.856, 6.534], [3.839, 0.305, 6.232], [3.767, 8.543, 10.873], [5.399, 0.698, 6.629], [4.74, 4.617, 12.429], [9.396, 5.605, 12.494], [7.074, 5.734, 12.85], [2.786, 8.428, 13.362], [0.433, 5.171, 12.694], [8.131, 4.462, 12.243], [5.242, 8.067, 8.687], [7.222, 4.18, 10.885], [0.443, 3.772, 13.583], [3.756, 8.474, 9.258], [8.5, 3.417, 5.144], [6.584, 8.789, 8.064], [5.449, 1.908, 11.838], [1.179, 6.385, 13.468], [1.533, 9.385, 7.084], [3.312, 3.668, 7.377], [7.314, 9.8, 9.113], [6.898, 0.906, 13.833], [0.505, 9.265, 9.476], [5.182, 1.82, 7.819], [6.874, 8.926, 17.507], [7.689, 3.453, 13.503], [4.296, 3.029, 12.276], [1.046, 8.33, 8.262], [9.342, 0.102, 10.915], [8.55, 8.753, 23.417], [5.052, -0.311, 24.944], [6.97, 5.781, 19.19], [1.574, -0.711, 19.818], [1.55, 8.469, 21.33], [5.027, 4.573, 19.176], [6.817, 8.558, 19.203], [5.3, 0.768, 20.525], [10.347, 1.922, 20.794], [10.298, 4.621, 23.135], [1.546, 3.502, 23.421], [3.3, -0.635, 23.132], [3.299, 4.613, 23.126], [5.431, 9.729, 17.54], [10.3, -0.63, 23.124], [6.871, 3.217, 19.252], [1.554, 4.554, 19.208], [6.8, 6.089, 24.517], [1.548, -0.313, 24.945], [5.087, 5.996, 20.895], [4.792, 9.663, 19.485], [1.546, 2.13, 24.895], [5.051, 4.627, 17.292], [1.523, 5.963, 20.919], [5.045, 2.131, 24.899], [8.542, 4.569, 19.748], [3.298, 2.087, 22.939], [3.296, 5.782, 19.138], [6.769, 2.072, 20.868], [8.547, 4.941, 24.951], [3.171, 8.43, 19.275], [3.314, 3.221, 19.223], [10.479, 0.472, 19.246], [1.568, 0.716, 21.2], [10.299, 7.344, 22.938], [6.799, 7.342, 22.934], [6.796, 7.085, 20.783], [10.3, 6.091, 24.523], [5.05, 4.94, 24.94], [5.045, 8.524, 21.195], [10.3, 2.094, 22.937], [8.521, 5.959, 21.22], [3.3, 6.086, 24.514], [3.3, 7.339, 22.93], [10.301, 0.838, 24.519], [6.801, -0.63, 23.127], [6.8, 0.836, 24.522], [3.292, 1.975, 20.758], [8.566, 3.255, 21.332], [8.551, -0.312, 24.945], [1.549, 8.753, 23.416], [3.3, 0.836, 24.523], [10.311, 7.047, 20.824], [10.449, 8.454, 19.289], [8.549, 7.383, 24.89], [3.286, 6.994, 20.783], [5.049, 7.381, 24.888], [8.552, 2.129, 24.892], [5.049, 3.498, 23.42], [6.8, 4.617, 23.129], [8.55, 3.505, 23.422], [1.552, 3.204, 21.186], [8.38, 0.806, 20.634], [8.573, 8.513, 21.188], [1.552, 7.381, 24.889], [5.051, 8.752, 23.416], [5.016, 3.211, 21.276], [8.836, 9.722, 19.511], [1.552, 4.94, 24.946], [10.188, 3.228, 19.308], [6.794, 2.091, 22.941], [10.107, 5.761, 19.235], [5.496, 1.89, 16.604], [8.171, 9.91, 17.623], [6.974, 7.771, 16.454], [10.467, 2.03, 16.85], [10.25, 7.011, 16.805], [8.085, 8.304, 13.869], [2.93, 4.516, 15.222], [4.039, 7.222, 16.754], [7.26, 5.055, 15.877], [1.319, 4.613, 17.344], [3.176, 0.45, 19.25], [1.99, 0.595, 14.007]]}, "run_times": ["melt and quench of 2 cells with the learned potential PET-MAD, 64 runs (156 atoms): 2,021 to 5,232 s each on 4 vCPUs (AMD EPYC, Intel Xeon).", "r²SCAN relaxation, 121 runs (156 atoms): 140 to 1,164 s each on 16 vCPUs (AMD EPYC, Intel Xeon).", "HSE06 single point, 4 runs (156 atoms): 389 to 1,005 s each on 16 vCPUs (AMD EPYC, Intel Xeon)."]}